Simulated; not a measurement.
{"formula": "Al11O15N", "space_group": "P1", "property": "phonon spectrum", "method": {"name": "harmonic phonons by finite displacements in r²SCAN", "program": "The DFT code for the forces and phonopy 4.13 for the interpolation, with our own scripts for the force constants and sums", "known_error": "In our tests of r²SCAN on insulators without moments, the highest optical frequency at Γ, without any longitudinal shift, was typically 1.3% from the measured one (91 crystals) and the entropy at 298 K 1.2% (62), with nine in ten within about 6 and 4%, but one soft polar mode was 30% too low."}, "notes": ["The force constants are from frozen waves at 8 distinct wavevectors, on a superlattice that is at least 11 Å across.", "The LO–TO splitting is from Born charges and ε∞ found by perturbation theory with r²SCAN.", "The optical frequencies at Γ are without the shift of the longitudinal modes.", "The sums over the modes are given whether or not the crystal survives to each temperature, and leave out anharmonicity and thermal expansion.", "But for a few atoms, the crystal's cell is nearly 2 copies of a smaller one.", "The smaller cell's bands and phonon branches are folded into this one's zone, so a gap may be direct, or a state or mode lie at Γ, only by that folding.", "An instability between the calculated wavevectors could be missed, as could a weak one to a uniform strain.", "The Debye temperature is that of a Debye spectrum with the same mean frequency, and can lie far from the usual one, which rests on the sound waves.", "The dispersion's lines are in the reciprocal axes of the conventional cell, and run from Γ up to the wave that doubles the primitive cell. A point with * is interpolated, which is least sure for the lowest branches, and can make a real mode imaginary. At ζ = 0 the longitudinal modes have their shift for that direction.", "Wavevectors q are in the reciprocal axes of the conventional cell.", "The remaining notes are on the crystal's structure and ground state.", "The gap in r²SCAN is typically 20 to 30% too narrow, by our tests."], "values": {"has_imaginary_modes": false, "highest_frequency_cm-1": 980, "optical_frequencies_at_gamma_cm-1": [208, 220, 226, 233, 247, 259, 262, 274, 282, 286, 298, 306, 313, 320, 323, 330, 334, 347, 350, 354, 358, 365, 366, 377, 380, 390, 397, 399, 406, 410, 414, 425, 448, 458, 466, 474, 477, 490, 500, 503, 510, 521, 526, 534, 535, 551, 562, 569, 578, 586, 591, 605, 614, 615, 625, 632, 637, 639, 648, 650, 656, 659, 663, 674, 683, 692, 708, 719, 757, 764, 774, 784, 794, 796, 806, 851, 873, 935], "highest_longitudinal_frequency_at_gamma_cm-1": 980, "frequencies_at_zone_boundary_cm-1": {"q = (0, 0, 1/2)": [120, 128, 150, 151, 185, 200, 218, 245, 249, 259, 267, 277, 286, 296, 304, 309, 322, 334, 337, 340, 345, 354, 355, 358, 361, 363, 367, 372, 387, 397, 411, 415, 425, 431, 436, 455, 460, 465, 475, 489, 497, 504, 513, 521, 535, 539, 543, 547, 560, 567, 569, 576, 584, 585, 594, 599, 606, 611, 625, 629, 635, 647, 650, 658, 670, 675, 682, 695, 708, 716, 743, 764, 772, 779, 794, 796, 825, 832, 871, 929, 944], "q = (1/2, 0, 0)": [135, 149, 169, 208, 213, 244, 246, 252, 260, 265, 270, 272, 281, 282, 307, 317, 321, 334, 335, 341, 346, 356, 368, 372, 383, 387, 391, 401, 407, 410, 418, 423, 424, 440, 443, 446, 464, 475, 477, 481, 493, 496, 501, 510, 512, 518, 525, 536, 540, 544, 559, 581, 586, 588, 598, 606, 610, 615, 618, 628, 633, 638, 643, 654, 664, 668, 676, 701, 715, 732, 742, 758, 775, 786, 794, 801, 835, 850, 877, 910, 929], "q = (0, 1/2, 0)": [140, 145, 186, 204, 209, 239, 242, 246, 257, 272, 276, 280, 287, 299, 301, 307, 313, 328, 337, 348, 350, 354, 359, 369, 376, 387, 393, 404, 418, 418, 428, 432, 436, 443, 448, 456, 464, 468, 473, 480, 483, 488, 492, 503, 507, 520, 531, 536, 539, 544, 552, 562, 566, 582, 595, 603, 610, 618, 629, 631, 642, 643, 647, 663, 666, 672, 679, 688, 702, 722, 742, 757, 765, 782, 792, 821, 831, 849, 854, 904, 972], "q = (1/2, 0, 1/2)": [142, 154, 169, 184, 192, 199, 221, 229, 247, 258, 280, 292, 297, 300, 310, 321, 325, 334, 337, 341, 353, 359, 383, 386, 392, 396, 400, 402, 406, 414, 423, 428, 439, 444, 450, 458, 464, 468, 472, 476, 483, 491, 495, 500, 508, 516, 526, 530, 535, 541, 545, 551, 568, 596, 601, 604, 607, 620, 622, 632, 638, 643, 649, 656, 663, 671, 677, 691, 710, 733, 742, 764, 774, 786, 792, 804, 819, 855, 881, 920, 934], "q = (0, 1/2, 1/2)": [162, 170, 173, 180, 191, 199, 202, 210, 239, 260, 284, 286, 292, 308, 316, 325, 333, 342, 348, 353, 364, 372, 376, 380, 382, 392, 400, 406, 412, 418, 428, 435, 439, 440, 447, 452, 453, 463, 470, 472, 477, 484, 492, 499, 504, 510, 519, 526, 543, 546, 564, 567, 574, 586, 591, 599, 606, 614, 624, 635, 639, 644, 651, 654, 663, 668, 670, 675, 719, 722, 740, 757, 763, 779, 792, 826, 845, 847, 869, 901, 969], "q = (1/2, 1/2, 0)": [184, 213, 218, 228, 233, 241, 253, 257, 262, 272, 286, 292, 301, 307, 317, 324, 329, 335, 341, 346, 351, 361, 365, 371, 377, 386, 393, 397, 400, 405, 417, 424, 428, 448, 453, 464, 469, 473, 481, 486, 488, 489, 493, 504, 508, 513, 521, 530, 535, 541, 546, 560, 562, 570, 588, 595, 606, 623, 629, 635, 638, 643, 657, 667, 676, 681, 687, 697, 713, 722, 725, 752, 771, 788, 798, 807, 809, 836, 877, 897, 948], "q = (1/2, 1/2, 1/2)": [198, 211, 219, 237, 240, 248, 256, 259, 265, 269, 274, 284, 296, 298, 310, 311, 314, 325, 340, 348, 353, 360, 367, 389, 395, 403, 410, 411, 417, 418, 429, 429, 437, 440, 446, 452, 455, 457, 462, 472, 479, 486, 493, 495, 500, 509, 521, 534, 538, 554, 558, 566, 568, 575, 581, 596, 610, 622, 627, 628, 631, 638, 646, 659, 666, 676, 684, 691, 724, 728, 740, 748, 774, 793, 796, 802, 823, 847, 884, 887, 948]}, "dispersion_cm-1": {"(ζ, 0, 0)": {"ζ = 0": [0, 0, 0, 208, 220, 226, 234, 247, 260, 262, 275, 282, 286, 298, 306, 313, 321, 327, 333, 341, 347, 350, 355, 358, 365, 366, 378, 380, 391, 398, 399, 407, 410, 414, 429, 448, 459, 471, 477, 479, 496, 501, 507, 511, 521, 530, 534, 542, 559, 567, 575, 585, 588, 600, 608, 615, 618, 626, 633, 638, 646, 648, 656, 658, 661, 673, 681, 688, 704, 718, 753, 759, 774, 784, 785, 794, 804, 851, 868, 920, 937], "ζ = 1/4*": [71, 97, 150, 195, 228, 233, 240, 250, 261, 266, 271, 273, 279, 290, 310, 313, 321, 327, 331, 342, 346, 353, 362, 369, 375, 382, 386, 391, 397, 399, 412, 413, 420, 430, 441, 443, 448, 461, 477, 480, 493, 496, 506, 513, 520, 530, 533, 538, 554, 560, 571, 578, 585, 592, 600, 604, 616, 620, 628, 631, 638, 645, 649, 658, 669, 671, 675, 691, 712, 723, 746, 758, 776, 785, 794, 801, 814, 850, 872, 915, 933], "ζ = 1/2": [135, 149, 169, 208, 213, 244, 246, 252, 260, 265, 270, 272, 281, 282, 307, 317, 321, 334, 335, 341, 346, 356, 368, 372, 383, 387, 391, 401, 407, 410, 418, 423, 424, 440, 443, 446, 464, 475, 477, 481, 493, 496, 501, 510, 512, 518, 525, 536, 540, 544, 559, 581, 586, 588, 598, 606, 610, 615, 618, 628, 633, 638, 643, 654, 664, 668, 676, 701, 715, 732, 742, 758, 775, 786, 794, 801, 835, 850, 877, 910, 929]}, "(0, ζ, 0)": {"ζ = 0": [0, 0, 0, 208, 220, 226, 233, 247, 259, 263, 275, 282, 286, 299, 306, 314, 320, 323, 330, 334, 347, 350, 354, 359, 365, 366, 377, 380, 391, 397, 399, 410, 413, 417, 425, 449, 461, 468, 477, 483, 492, 502, 506, 519, 523, 531, 533, 550, 562, 569, 577, 578, 591, 597, 612, 615, 625, 625, 633, 637, 640, 649, 655, 657, 663, 669, 677, 691, 708, 714, 738, 759, 765, 782, 785, 796, 805, 848, 869, 894, 976], "ζ = 1/4*": [71, 101, 157, 204, 213, 232, 237, 250, 259, 265, 267, 273, 292, 298, 304, 318, 323, 327, 332, 336, 339, 349, 356, 369, 377, 378, 385, 396, 399, 409, 412, 418, 424, 429, 440, 445, 452, 466, 473, 479, 490, 498, 505, 514, 521, 527, 534, 543, 554, 558, 569, 575, 578, 589, 594, 606, 611, 626, 631, 634, 642, 644, 650, 660, 669, 673, 677, 686, 706, 726, 736, 760, 762, 781, 792, 809, 813, 847, 867, 898, 974], "ζ = 1/2": [140, 145, 186, 204, 209, 239, 242, 246, 257, 272, 276, 280, 287, 299, 301, 307, 313, 328, 337, 348, 350, 354, 359, 369, 376, 387, 393, 404, 418, 418, 428, 432, 436, 443, 448, 456, 464, 468, 473, 480, 483, 488, 492, 503, 507, 520, 531, 536, 539, 544, 552, 562, 566, 582, 595, 603, 610, 618, 629, 631, 642, 643, 647, 663, 666, 672, 679, 688, 702, 722, 742, 757, 765, 782, 792, 821, 831, 849, 854, 904, 972]}, "(0, 0, ζ)": {"ζ = 0": [0, 0, 0, 208, 220, 226, 233, 247, 259, 262, 275, 282, 286, 299, 306, 313, 323, 325, 332, 338, 347, 354, 354, 358, 365, 366, 377, 380, 390, 397, 399, 407, 410, 414, 425, 448, 463, 472, 474, 477, 491, 503, 504, 519, 521, 532, 535, 551, 559, 568, 577, 581, 586, 592, 607, 614, 620, 625, 635, 639, 641, 648, 655, 659, 661, 674, 683, 692, 707, 710, 748, 763, 766, 779, 789, 794, 805, 847, 862, 927, 950], "ζ = 1/4*": [69, 72, 98, 190, 192, 221, 242, 246, 257, 264, 269, 277, 285, 304, 305, 313, 316, 327, 333, 337, 344, 348, 355, 358, 363, 368, 373, 380, 387, 397, 403, 410, 415, 428, 432, 454, 463, 466, 478, 485, 495, 500, 511, 518, 523, 534, 539, 548, 556, 565, 574, 580, 587, 594, 604, 608, 613, 622, 627, 630, 635, 650, 653, 660, 668, 675, 682, 691, 707, 714, 745, 763, 770, 779, 790, 794, 817, 839, 867, 928, 947], "ζ = 1/2": [120, 128, 150, 151, 185, 200, 218, 245, 249, 259, 267, 277, 286, 296, 304, 309, 322, 334, 337, 340, 345, 354, 355, 358, 361, 363, 367, 372, 387, 397, 411, 415, 425, 431, 436, 455, 460, 465, 475, 489, 497, 504, 513, 521, 535, 539, 543, 547, 560, 567, 569, 576, 584, 585, 594, 599, 606, 611, 625, 629, 635, 647, 650, 658, 670, 675, 682, 695, 708, 716, 743, 764, 772, 779, 794, 796, 825, 832, 871, 929, 944]}}, "density_of_states": {"bin_width_cm-1": 50, "percent_of_modes": [0, 0, 1, 3, 5, 8, 9, 8, 9, 9, 9, 7, 9, 7, 4, 5, 3, 2, 1, 1]}, "mean_frequency_cm-1": 499, "mean_frequency_by_element_cm-1": {"Al": 443, "O": 528, "N": 695}, "debye_temperature_of_the_mean_frequency_K": 958, "widest_gap_cm-1": 0, "zero_point_energy_meV_per_atom": 92.9, "vibrational_free_energy_meV_per_atom": {"50 K": 93, "100 K": 93, "200 K": 89, "298 K": 81, "600 K": 25, "1000 K": -101}, "vibrational_entropy_J_per_K_mol_atoms": {"50 K": 0.1, "100 K": 1.1, "200 K": 5.5, "298 K": 10.8, "600 K": 24.2, "1000 K": 35.9}, "isochoric_heat_capacity_J_per_K_mol_atoms": {"50 K": 0.4, "100 K": 3.0, "200 K": 10.5, "298 K": 15.7, "600 K": 21.9, "1000 K": 23.8}, "isochoric_specific_heat_at_298_K_J_per_g_K": 0.772, "mean_on_site_force_constant_N_per_m": {"Al": 365, "O": 294, "N": 438}, "rms_displacement_along_one_axis_at_298_K_Å": {"Al": 0.056, "O": 0.061, "N": 0.057}, "rms_displacement_along_one_axis_at_0_K_Å": {"Al": 0.042, "O": 0.049, "N": 0.046}, "rms_displacement_by_axis_at_298_K_Å": {"Al": {"a": 0.057, "b": 0.055, "c": 0.056}, "O": {"a": 0.061, "b": 0.061, "c": 0.061}, "N": {"a": 0.057, "b": 0.054, "c": 0.058}}}, "structure": {"cell": {"a": 5.58, "b": 5.642, "c": 7.872, "alpha": 89.85, "beta": 88.84, "gamma": 89.77}, "sites": [["Al", "1a", 0, 0, 0], ["Al", "1a", 0.0009, 0.4875, 0.0002], ["Al", "1a", 0.0145, 0.2455, 0.6168], ["Al", "1a", 0.0311, 0.7396, 0.3555], ["Al", "1a", 0.2668, 0.2421, 0.2382], ["Al", "1a", 0.2721, 0.7498, 0.7372], ["Al", "1a", 0.5007, 0.745, 0.1191], ["Al", "1a", 0.5196, 0.236, 0.8568], ["Al", "1a", 0.5343, 0.002, 0.4844], ["Al", "1a", 0.5328, 0.4884, 0.4743], ["Al", "1a", 0.7596, 0.7499, 0.738], ["O", "1a", 0.0163, 0.9745, 0.7453], ["O", "1a", 0.0171, 0.5157, 0.7461], ["O", "1a", 0.035, 0.4869, 0.2278], ["O", "1a", 0.0365, 0.9951, 0.2283], ["O", "1a", 0.242, 0.7405, 0.978], ["O", "1a", 0.2484, 0.2436, 0.9927], ["O", "1a", 0.2812, 0.2465, 0.4818], ["O", "1a", 0.283, 0.7342, 0.4968], ["O", "1a", 0.497, 0.4889, 0.245], ["O", "1a", 0.4975, 0.9958, 0.2508], ["O", "1a", 0.5161, 0.5079, 0.7297], ["O", "1a", 0.7531, 0.2488, 0.4987], ["O", "1a", 0.7619, 0.7383, 0.4896], ["O", "1a", 0.7754, 0.7425, 0.9853], ["O", "1a", 0.7877, 0.2458, 0.972], ["N", "1a", 0.5149, 0.9737, 0.727]], "relaxed_in": "r²SCAN", "starting_structure": "a calculated one from the Materials Project"}, "ground_state": {"method": "r²SCAN", "program": "dft", "energy_above_hull_meV_per_atom": 53, "magnetic_order": "none"}, "notes_on_the_results": {"notes": ["The zone's boundary is listed only where a wave doubles the cell. The softest mode there has 58% of its kinetic energy on Al and 38% on O, and moves the atoms mostly along a.", "The spectrum has no gap wider than 6 cm⁻¹."]}, "run_times": {"this_property": ["r²SCAN single point, 163 runs (27 atoms, 32 k-points): 13 to 31 s each on 4 vCPUs, summing to 56 min.", "r²SCAN single point, 567 runs (54 atoms, 16 k-points): 7 to 17 s each on 16 vCPUs (AMD EPYC), summing to 1.7 h.", "r²SCAN DFPT permittivity and Born charges with their ground state (27 atoms, 36 k-points, further k-points of its own for the field's response): 20 s on 16 vCPUs (AMD EPYC).", "phonopy, phonon spectrum and thermal properties from given force constants (27 atoms): 15 s on 4 vCPUs (AMD EPYC).", "phonopy, phonon density of states from given force constants (27 atoms): 7 s on 4 vCPUs (AMD EPYC).", "phonopy, phonon dispersion from given force constants (27 atoms): 2 s on 4 vCPUs (AMD EPYC).", "Together these used 31 vCPU-hours."]}}